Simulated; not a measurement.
{"series": "Scattering at one chosen face of each conductor, with a thin quenched layer of Al2O3", "what_changes": "the conductor, and with it the face", "about": "These values are gathered from the members' own records, and the series may have further members that aren't given here. A pair of members is compared in the methods that have both. The methods disagree on it if two put it in opposite orders, each by more than any stated margin, and it's otherwise too close to tell if one is within that margin. Signs are counted likewise. A percentage is null where the mean size is within the margin. Agreement between methods doesn't show that they're right.", "quantities": [{"quantity": "drift_lost", "methods_and_checks": ["Plane-wave PAW DFT in the DFT code gave the probabilities with which the face reflects each Bloch state at the Fermi level of a half-infinite crystal into each other one. Boltzmann's equation then gave what that costs a current along the face, with the crystal's own band velocities and one mean free path for all states. Nothing is fitted. Structures were relaxed in r²SCAN (with rVV10 under a sheet), in cells about 1 nm wide, but for steps and ordered layers. A learned potential first relaxed any defects and roughness, and annealed or melted any cover that was laid at random, which may have ordered. All methods share those structures. Faces and their endings were chosen by their geometry, and not by their energies. drift_lost is 0 for a face that keeps every electron's velocity along it, and 1 for a diffuse one, and it passes 1 where electrons are turned back. One minus it is the specularity that gives a thick film the same resistivity under Fuchs' boundary condition on this crystal's own Fermi surface. That isn't the one that the free-electron formula would fit, nor the share that keeps its wavevector. The added resistivity times the thickness is for one such face on a film that is much thicker than the mean free path, and doesn't depend on that path. Both are means over the current's directions in the face, unless one is named. A point defect's cross-section is the rise in drift_lost over the flat bare face's, times the area for each defect. The atoms are frozen. Left out are roughness on scales beyond the cell, any conduction by surface states or by a covering layer itself, collisions while an electron lingers at the face, and a thin film's own quantised bands. This method missed its lab check. The main method differed from 14 measured rises in resistivity of thin single-crystal films, of 6 elemental metals, by a factor of 1.8 on average (all too low), with a guessed roughness or cover and the other face diffuse. In the one magnet it was over fourfold too low. It differed from 12 measured effects of covering or roughening a face by a factor of 2.0 on average, and on differences between one metal's covers did hardly better than predicting none. Nearly all of those measurements are from one laboratory. No compound has a firm check. Earlier calculations of scattering at faces missed too. For adsorbates in eight small cells, a cutoff of 570 eV, a thicker slab and a denser self-consistent mesh each moved drift_lost by at most 1.5%, four times the summed k-points by at most 3% (but one bare face's by 7%), and a deeper and finer relaxation by at most 6%. Cells 1.5 times as wide moved it by at most 3% for four rough faces and by +13% for an oxidised one, and raised four lone adsorbates' cross-sections by 0 to 23%. A smearing of 0.2 eV can itself change a face's reflections. Quantum wave packets, in tight-binding models fitted to DFT, were run on wide unrelaxed films 4 to 10 nm thick, with a lifetime of 15 fs. Their rise over the bulk's resistivity was the following multiple of this model's for the same finite film: 1.07 to 1.4 for rough Cu(111) and Cu(100), 1.4 to 1.6 for rough Rh(111), 1.6 to 2.4 for rough Mo(100), 0.8 to 0.9 for flat Cu(111), 1.2 to 1.3 for flat Rh(111), and 1.6 to 1.9 for flat Mo(100). On flat Cu(100) they gave a rise of 2 to 4%, where this model gives under 0.5%."], "members": [{"member": "Cu(111)", "note": "Its two samples' drift_lost differs by 0.08.", "r²SCAN": 0.646, "PBEsol": 0.633, "LAK": 0.662}, {"member": "Al(111)", "note": "Its two samples' drift_lost differs by 0.06.", "r²SCAN": 0.822, "PBEsol": 0.808, "LAK": 0.831}, {"member": "Al3Hf(112)", "r²SCAN": 0.855, "PBEsol": 0.846, "LAK": 0.861, "PBEsol+SOC": 0.854}, {"member": "Al3Li(111)", "r²SCAN": 0.885, "PBEsol": 0.895, "LAK": 0.886}, {"member": "Al3Lu(111)", "note": "Its two samples' drift_lost differs by 0.10.", "r²SCAN": 0.87, "PBEsol": 0.851, "LAK": 0.883}, {"member": "Al3Ti(112)", "r²SCAN": 0.876, "PBEsol": 0.881, "LAK": 0.872}, {"member": "Al3Y(0001)", "r²SCAN": 0.804, "PBEsol": 0.816, "LAK": 0.791}, {"member": "AuAl(010)", "note": "Its own record has a doubt.", "r²SCAN": 0.698, "PBEsol": 0.712, "LAK": 0.714, "PBEsol+SOC": 0.691}, {"member": "B2-RuSi(110)", "note": "Its own record has a doubt.", "r²SCAN": 0.48, "PBEsol": 0.475, "LAK": 0.477}, {"member": "CoAl(110)"}, {"member": "CoSi2(111), ending in Si that lies 0.77 Å above the next layer, of Co", "r²SCAN": 0.828, "PBEsol": 0.826, "LAK": 0.829}, {"member": "Cr3Si(100), ending in Cr and Si"}, {"member": "Cu2Al3(11-20)"}, {"member": "Cu3Al(100)", "note": "Its two samples' drift_lost differs by 0.06.", "r²SCAN": 0.7, "PBEsol": 0.679, "LAK": 0.708}, {"member": "CuAl(001), ending in Al that lies 0.22 Å above the next layer, of Al (cut 1)", "note": "In this cell the flat bare face is reconstructed, with its outermost atoms 0.42 Å rms off the crystal's period. It may differ in another cell or when warm. Its two samples' drift_lost differs by 0.10.", "r²SCAN": 0.779, "PBEsol": 0.775, "LAK": 0.775}, {"member": "CuAl2(110), ending in Al that lies 1.35 Å above the next layer, of Al (cut 1)", "note": "Its two samples' drift_lost differs by 0.08.", "r²SCAN": 0.777, "PBEsol": 0.767, "LAK": 0.772}, {"member": "Ir(111)", "note": "Its two samples' drift_lost differs by 0.08.", "r²SCAN": 0.788, "PBEsol": 0.792, "LAK": 0.794, "PBEsol+SOC": 0.79}, {"member": "IrAl(110)", "note": "Its two samples' drift_lost differs by 0.06. Its own record has a doubt."}, {"member": "L12-Al3Zr(111)", "note": "Its own record has a doubt."}, {"member": "Mo(110)", "r²SCAN": 0.641, "PBEsol": 0.647, "LAK": 0.644}, {"member": "Mo3Si(100), ending in Mo and Si", "note": "Its two samples' drift_lost differs by 0.06.", "r²SCAN": 0.553, "PBEsol": 0.568, "LAK": 0.536}, {"member": "Ni2Al3(11-20)", "r²SCAN": 0.742, "PBEsol": 0.749, "LAK": 0.728}, {"member": "NiAl(110)", "note": "Its two samples' drift_lost differs by 0.09.", "r²SCAN": 0.651, "LAK": 0.663}, {"member": "NiSi(010)", "note": "Its two samples' drift_lost differs by 0.08.", "r²SCAN": 0.914, "PBEsol": 0.906, "LAK": 0.916}, {"member": "NiSi2(111), ending in Si that lies 0.78 Å above the next layer, of Ni", "r²SCAN": 0.666, "PBEsol": 0.674, "LAK": 0.678}, {"member": "OsAl(110)", "note": "In this cell the flat bare face is reconstructed, with its outermost atoms 0.16 Å rms off the crystal's period. It may differ in another cell or when warm.", "r²SCAN": 0.748, "PBEsol": 0.765, "LAK": 0.744, "PBEsol+SOC": 0.709}, {"member": "Pd2Si(0001), ending in Pd and Si that lies 1.75 Å above the next layer, of Pd and Si (cut 1)", "r²SCAN": 0.613, "LAK": 0.604}, {"member": "PdSi(010)", "r²SCAN": 0.853, "PBEsol": 0.855, "LAK": 0.86}, {"member": "Pt2Al3(01-12)"}, {"member": "Pt2Si(112)", "r²SCAN": 0.859, "PBEsol": 0.85, "LAK": 0.865, "PBEsol+SOC": 0.866}, {"member": "PtAl2(110)", "note": "Its two samples' drift_lost differs by 0.05.", "r²SCAN": 0.897, "PBEsol": 0.893, "LAK": 0.891, "PBEsol+SOC": 0.873}, {"member": "PtSi(010)", "r²SCAN": 0.845, "PBEsol": 0.82, "LAK": 0.843, "PBEsol+SOC": 0.839}, {"member": "Rh(111)", "r²SCAN": 0.823, "PBEsol": 0.821, "LAK": 0.845}, {"member": "Rh2Si(010)", "note": "Its own record has a doubt."}, {"member": "RhAl(110)", "note": "Its two samples' drift_lost differs by 0.13. Its own record has a doubt."}, {"member": "Ru(0001)", "note": "Its two samples' drift_lost differs by 0.14.", "r²SCAN": 0.489, "PBEsol": 0.484, "LAK": 0.496}, {"member": "Ru2Al3(110)", "note": "Its two samples' drift_lost differs by 0.06.", "r²SCAN": 0.844, "PBEsol": 0.854, "LAK": 0.851}, {"member": "RuAl(110)", "r²SCAN": 0.657, "PBEsol": 0.665, "LAK": 0.664}, {"member": "ScAl(110)", "note": "In this cell the flat bare face is reconstructed, with its outermost atoms 0.30 Å rms off the crystal's period. It may differ in another cell or when warm. Its two samples' drift_lost differs by 0.05.", "r²SCAN": 0.424, "PBEsol": 0.447, "LAK": 0.405}, {"member": "TiAl(111)", "r²SCAN": 0.899, "PBEsol": 0.905, "LAK": 0.899}, {"member": "TiSi2(001)", "note": "In this cell the flat bare face is reconstructed, with its outermost atoms 0.16 Å rms off the crystal's period. It may differ in another cell or when warm.", "r²SCAN": 0.548, "PBEsol": 0.551, "LAK": 0.552}, {"member": "V3Si(100), ending in Si and V"}, {"member": "VSi2(0001)"}, {"member": "W(110)", "r²SCAN": 0.527, "PBEsol": 0.553, "LAK": 0.492, "PBEsol+SOC": 0.57}, {"member": "Zr3Al(111)"}]}, {"quantity": "one face's added resistivity times the film's thickness, in µΩ cm nm", "methods_and_checks": ["Plane-wave PAW DFT in the DFT code gave the probabilities with which the face reflects each Bloch state at the Fermi level of a half-infinite crystal into each other one. Boltzmann's equation then gave what that costs a current along the face, with the crystal's own band velocities and one mean free path for all states. Nothing is fitted. Structures were relaxed in r²SCAN (with rVV10 under a sheet), in cells about 1 nm wide, but for steps and ordered layers. A learned potential first relaxed any defects and roughness, and annealed or melted any cover that was laid at random, which may have ordered. All methods share those structures. Faces and their endings were chosen by their geometry, and not by their energies. drift_lost is 0 for a face that keeps every electron's velocity along it, and 1 for a diffuse one, and it passes 1 where electrons are turned back. One minus it is the specularity that gives a thick film the same resistivity under Fuchs' boundary condition on this crystal's own Fermi surface. That isn't the one that the free-electron formula would fit, nor the share that keeps its wavevector. The added resistivity times the thickness is for one such face on a film that is much thicker than the mean free path, and doesn't depend on that path. Both are means over the current's directions in the face, unless one is named. A point defect's cross-section is the rise in drift_lost over the flat bare face's, times the area for each defect. The atoms are frozen. Left out are roughness on scales beyond the cell, any conduction by surface states or by a covering layer itself, collisions while an electron lingers at the face, and a thin film's own quantised bands. This method missed its lab check. The main method differed from 14 measured rises in resistivity of thin single-crystal films, of 6 elemental metals, by a factor of 1.8 on average (all too low), with a guessed roughness or cover and the other face diffuse. In the one magnet it was over fourfold too low. It differed from 12 measured effects of covering or roughening a face by a factor of 2.0 on average, and on differences between one metal's covers did hardly better than predicting none. Nearly all of those measurements are from one laboratory. No compound has a firm check. Earlier calculations of scattering at faces missed too. For adsorbates in eight small cells, a cutoff of 570 eV, a thicker slab and a denser self-consistent mesh each moved drift_lost by at most 1.5%, four times the summed k-points by at most 3% (but one bare face's by 7%), and a deeper and finer relaxation by at most 6%. Cells 1.5 times as wide moved it by at most 3% for four rough faces and by +13% for an oxidised one, and raised four lone adsorbates' cross-sections by 0 to 23%. A smearing of 0.2 eV can itself change a face's reflections. Quantum wave packets, in tight-binding models fitted to DFT, were run on wide unrelaxed films 4 to 10 nm thick, with a lifetime of 15 fs. Their rise over the bulk's resistivity was the following multiple of this model's for the same finite film: 1.07 to 1.4 for rough Cu(111) and Cu(100), 1.4 to 1.6 for rough Rh(111), 1.6 to 2.4 for rough Mo(100), 0.8 to 0.9 for flat Cu(111), 1.2 to 1.3 for flat Rh(111), and 1.6 to 1.9 for flat Mo(100). On flat Cu(100) they gave a rise of 2 to 4%, where this model gives under 0.5%."], "members": [{"member": "Cu(111)", "note": "Its two samples' drift_lost differs by 0.08.", "r²SCAN": 7.54, "PBEsol": 7.31, "LAK": 7.77}, {"member": "Al(111)", "note": "Its two samples' drift_lost differs by 0.06.", "r²SCAN": 7.78, "PBEsol": 7.22, "LAK": 8.03}, {"member": "Al3Hf(112)", "r²SCAN": 22.67, "PBEsol": 22.37, "LAK": 22.76, "PBEsol+SOC": 22.83}, {"member": "Al3Li(111)", "r²SCAN": 12.81, "PBEsol": 12.66, "LAK": 13.07}, {"member": "Al3Lu(111)", "note": "Its two samples' drift_lost differs by 0.10.", "r²SCAN": 19.11, "PBEsol": 18.05, "LAK": 19.51}, {"member": "Al3Ti(112)", "r²SCAN": 22.11, "PBEsol": 22.22, "LAK": 22.02}, {"member": "Al3Y(0001)", "r²SCAN": 48.21, "PBEsol": 49.75, "LAK": 45.36}, {"member": "AuAl(010)", "note": "Its own record has a doubt.", "r²SCAN": 14.28, "PBEsol": 14.29, "LAK": 14.56, "PBEsol+SOC": 14.49}, {"member": "B2-RuSi(110)", "note": "Its own record has a doubt.", "r²SCAN": 15.73, "PBEsol": 14.74, "LAK": 15.43}, {"member": "CoAl(110)"}, {"member": "CoSi2(111), ending in Si that lies 0.77 Å above the next layer, of Co", "r²SCAN": 15.63, "PBEsol": 15.36, "LAK": 15.79}, {"member": "Cr3Si(100), ending in Cr and Si"}, {"member": "Cu2Al3(11-20)"}, {"member": "Cu3Al(100)", "note": "Its two samples' drift_lost differs by 0.06.", "r²SCAN": 11.72, "PBEsol": 10.95, "LAK": 12.51}, {"member": "CuAl(001), ending in Al that lies 0.22 Å above the next layer, of Al (cut 1)", "note": "In this cell the flat bare face is reconstructed, with its outermost atoms 0.42 Å rms off the crystal's period. It may differ in another cell or when warm. Its two samples' drift_lost differs by 0.10.", "r²SCAN": 18.26, "PBEsol": 17.97, "LAK": 18.22}, {"member": "CuAl2(110), ending in Al that lies 1.35 Å above the next layer, of Al (cut 1)", "note": "Its two samples' drift_lost differs by 0.08.", "r²SCAN": 10.17, "PBEsol": 9.57, "LAK": 10.38}, {"member": "Ir(111)", "note": "Its two samples' drift_lost differs by 0.08.", "r²SCAN": 4.62, "PBEsol": 4.65, "LAK": 4.7, "PBEsol+SOC": 4.92}, {"member": "IrAl(110)", "note": "Its two samples' drift_lost differs by 0.06. Its own record has a doubt."}, {"member": "L12-Al3Zr(111)", "note": "Its own record has a doubt."}, {"member": "Mo(110)", "r²SCAN": 6.75, "PBEsol": 6.63, "LAK": 7.01}, {"member": "Mo3Si(100), ending in Mo and Si", "note": "Its two samples' drift_lost differs by 0.06.", "r²SCAN": 11.03, "PBEsol": 11.27, "LAK": 10.8}, {"member": "Ni2Al3(11-20)", "r²SCAN": 22.56, "PBEsol": 20.81, "LAK": 23.01}, {"member": "NiAl(110)", "note": "Its two samples' drift_lost differs by 0.09.", "r²SCAN": 9.01, "PBEsol": 8.67, "LAK": 9.23}, {"member": "NiSi(010)", "note": "Its two samples' drift_lost differs by 0.08.", "r²SCAN": 19.82, "PBEsol": 19.7, "LAK": 19.92}, {"member": "NiSi2(111), ending in Si that lies 0.78 Å above the next layer, of Ni", "r²SCAN": 20.2, "PBEsol": 19.1, "LAK": 21.25}, {"member": "OsAl(110)", "note": "In this cell the flat bare face is reconstructed, with its outermost atoms 0.16 Å rms off the crystal's period. It may differ in another cell or when warm.", "r²SCAN": 8.19, "PBEsol": 8.3, "LAK": 8.24, "PBEsol+SOC": 8.24}, {"member": "Pd2Si(0001), ending in Pd and Si that lies 1.75 Å above the next layer, of Pd and Si (cut 1)", "r²SCAN": 30.59, "PBEsol": 32.15, "LAK": 29.03}, {"member": "PdSi(010)", "r²SCAN": 19.6, "PBEsol": 19.99, "LAK": 19.48}, {"member": "Pt2Al3(01-12)"}, {"member": "Pt2Si(112)", "r²SCAN": 25.77, "PBEsol": 25.65, "LAK": 25.92, "PBEsol+SOC": 26.98}, {"member": "PtAl2(110)", "note": "Its two samples' drift_lost differs by 0.05.", "r²SCAN": 13.04, "PBEsol": 12.94, "LAK": 12.97, "PBEsol+SOC": 13.48}, {"member": "PtSi(010)", "r²SCAN": 24.61, "PBEsol": 24.55, "LAK": 24.15, "PBEsol+SOC": 23.3}, {"member": "Rh(111)", "r²SCAN": 4.27, "PBEsol": 4.29, "LAK": 4.37}, {"member": "Rh2Si(010)", "note": "Its own record has a doubt."}, {"member": "RhAl(110)", "note": "Its two samples' drift_lost differs by 0.13. Its own record has a doubt."}, {"member": "Ru(0001)", "note": "Its two samples' drift_lost differs by 0.14.", "r²SCAN": 3.5, "PBEsol": 3.48, "LAK": 3.56}, {"member": "Ru2Al3(110)", "note": "Its two samples' drift_lost differs by 0.06.", "r²SCAN": 42.98, "PBEsol": 42.29, "LAK": 43.67}, {"member": "RuAl(110)", "r²SCAN": 7.16, "PBEsol": 7.22, "LAK": 7.27}, {"member": "ScAl(110)", "note": "In this cell the flat bare face is reconstructed, with its outermost atoms 0.30 Å rms off the crystal's period. It may differ in another cell or when warm. Its two samples' drift_lost differs by 0.05.", "r²SCAN": 15.97, "PBEsol": 16.95, "LAK": 15.56}, {"member": "TiAl(111)", "r²SCAN": 16.4, "PBEsol": 16.07, "LAK": 16.39}, {"member": "TiSi2(001)", "note": "In this cell the flat bare face is reconstructed, with its outermost atoms 0.16 Å rms off the crystal's period. It may differ in another cell or when warm.", "r²SCAN": 9.0, "PBEsol": 9.08, "LAK": 9.03}, {"member": "V3Si(100), ending in Si and V"}, {"member": "VSi2(0001)"}, {"member": "W(110)", "r²SCAN": 7.66, "PBEsol": 7.43, "LAK": 8.03, "PBEsol+SOC": 8.99}, {"member": "Zr3Al(111)"}]}]}